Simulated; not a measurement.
{"formula": "LaPO4", "space_group": "Cmcm", "property": "orbital make-up of the electronic states", "method": {"name": "r²SCAN, with Löwdin's projections of the states", "program": "our DFT code", "known_error": "In our tests on 61 crystals, our DFT code and VASP agreed within 0.05 eV on a centre and 1 point on a share nine times in ten, but another choice of orbitals often changes a share by 10 to 60% of itself, and typically moves a centre by 0.1 eV, or by 0.3 for an early metal's d and 0.7 for a metal's p."}, "notes": ["Our DFT code projects the states on free atoms' orbitals, made orthogonal by Löwdin's method, and our own script averages over energy, so counts and shares are approximate.", "A shell's centre is the mean energy of the middle 80% of its filled states, over all its element's atoms, and its marks are the means around their 10% and 90% points. Its count includes its share of the bonds, so a formally empty shell has one too.", "What a shell has below the lowest energy that is counted, as in the 2s bands of N, O and F, is left out, so its count can be short.", "Energies are from the valence-band top, and states are counted down to −12 eV. A shell may have gaps between its marks, so its centre is a mean and needn't be a level. Weight in a distant band can pull a mark far out, and the centre too.", "The shares of the highest filled and the lowest empty state are means over any states that are degenerate with them. Those within 0.3 eV can differ, since a flatter band nearby can outweigh that state.", "The rest of the states lies in shells that aren't named, such as most elements' outer s, or in no orbital, as between the atoms. Most metals' empty p shells aren't projected on, so their neighbours' counts and shares take in part of that weight.", "The d shell of La is wide enough to take in part of the neighbours' states, so its weight in the filled states can be too high.", "The f shell of La is empty in the free atom, so its count is mixed in from other states, and its weight in the filled states depends much on the projection.", "r²SCAN puts the empty f levels of La too low, so their share of the lowest empty states can be too high.", "The remaining notes are on the crystal's structure and ground state.", "The gap in r²SCAN is typically 20 to 30% too narrow, by our tests."], "structure": {"cell": {"a": 7.193, "b": 6.413, "c": 7.287}, "sites": [["La", "4c", 0, 0.1502, 0.25], ["P", "4c", 0, 0.6529, 0.25], ["O", "8f", 0, 0.2006, 0.5819], ["O", "8g", 0.1716, 0.5098, 0.25]], "relaxed_in": "r²SCAN", "starting_structure": "a calculated one from the Open Quantum Materials Database"}, "values": {"filled_shells": {"La 5d": {"electrons_per_atom": 1.0, "centre_eV": -3.07, "lower_mark_eV": -5.8, "upper_mark_eV": -0.9}, "La 4f": {"electrons_per_atom": 0.2, "centre_eV": -2.05, "lower_mark_eV": -5.1, "upper_mark_eV": -0.5}, "P 3p": {"electrons_per_atom": 1.0, "centre_eV": -4.76, "lower_mark_eV": -5.2, "upper_mark_eV": -3.3}, "O 2p": {"electrons_per_atom": 4.9, "centre_eV": -2.41, "lower_mark_eV": -5.4, "upper_mark_eV": -0.5}}, "shares_within_0.3_eV_of_the_valence_band_top_percent": {"O 2p": 97, "La 5d": 1, "La 4f": 1, "the rest": 1}, "shares_within_0.3_eV_of_the_conduction_band_bottom_percent": {"La 4f": 97, "La 5d": 2, "O 2p": 1, "the rest": 1}, "shares_of_the_highest_filled_state_percent": {"O 2p": 99, "the rest": 1}, "shares_of_the_lowest_empty_state_percent": {"La 4f": 96, "La 5d": 2, "the rest": 1}}, "ground_state": {"method": "r²SCAN", "program": "our DFT code", "energy_above_hull_meV_per_atom": 25, "magnetic_order": "none"}, "notes_on_the_results": {"notes": ["The remaining notes are on the crystal's structure and ground state.", "The crystal lies 25 meV per atom above another structure of this formula, a measured one (COD 9001647) in space group P2_1/c."]}, "run_times": {"this_property": ["Our DFT code, r²SCAN single point with density of states (12 atoms, 144 k-points, 1,152-point k-mesh for the density of states): 13 s on 16 vCPUs (AMD EPYC)."]}}